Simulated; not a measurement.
{"subject": "BP with Cd on 1.56% of the B sites (6.7×10²⁰ cm⁻³)", "series": ["Dopants on 1.56% of the B sites of BP (6.7×10²⁰ cm⁻³)", "Cd on B in BP"], "host": {"name": "BP", "space_group": "F-43m", "conventional_vectors_ang": {"a": [4.536, 0.0, 0.0], "b": [0.0, 4.536, 0.0], "c": [0.0, 0.0, 4.536]}, "about": "Its lattice was relaxed beforehand in our DFT code, with r²SCAN.", "conduction_edge_at": "0.82 of the way from Γ to X", "valence_edge_at": "Γ"}, "cell": {"about": "One neutral dopant in a periodic cell with the undoped lattice, so the dopants form an ordered array, all of them substitutional, with no pairs, clusters or compensating defects. It doesn't show whether so much can be dissolved, or how much of it would be active in a real sample. In particular, one neutral dopant can't form a negative DX centre by taking another's electron.", "formula": "B63P64Cd", "nearest_dopants_apart_ang": 12.8, "vectors_ang": [[0.0, 9.072, 9.072], [9.072, 0.0, 9.072], [9.072, 9.072, 0.0]]}, "structure": {"method": "r²SCAN in VASP 6.6.1 (our patched build), on a k-mesh of 3×3×3, through Γ, with our own optimiser. PBEsol first relaxed 6 starts with no symmetry in a cell of 64 atoms: the dopant on its site, with its neighbours moved out or in, with a bond broken in either of two ways, and shaken. r²SCAN then relaxed the lowest few there, each with the symmetry that it nearly had, and the best once more with no symmetry and a bond stretched. The lowest, and up to three others that might be lower at this concentration, were then relaxed in this cell. A form with less symmetry is taken only if it's lower by about 0.03 eV. In r²SCAN, a dopant whose valence differs from the replaced atom's began with a moment, and unless one is given lost it, or was lower without it. A hybrid's own relaxation, which wasn't run, might trap a carrier that this leaves free.", "site": "B site, beside 4 P", "point_group": "-43m", "keeps_the_site's_symmetry": true, "dopant's_move_ang": 0.0, "bonds_ang": ["P 2.300", "P 2.300", "P 2.300", "P 2.300"], "the_replaced_atom's_bonds_ang": ["P 1.964", "P 1.964", "P 1.964", "P 1.964"], "atoms_near_the_dopant_ang": ["Cd 0.000 0.000 0.000", "P 1.328 -1.328 -1.328", "P -1.328 -1.328 1.328", "P 1.328 1.328 1.328", "P -1.328 1.328 -1.328", "B 2.316 2.316 0.006", "B -2.315 -2.315 0.006", "B 2.315 0.006 2.316", "B -0.006 -2.315 2.316", "B -2.315 0.006 -2.315", "B -0.006 2.316 -2.315", "B 0.006 2.315 2.316", "B -2.315 -0.006 2.316", "B -2.315 2.316 -0.006", "B 0.006 -2.315 -2.315", "B 2.316 -0.006 -2.315", "B 2.316 -2.315 -0.006", "P -1.132 1.132 3.406", "P -3.406 1.132 1.132", "P -1.132 3.406 1.132", "P -1.132 -3.406 -1.132", "P 3.406 1.132 -1.132", "P 1.132 -3.406 1.132", "P 3.406 -1.132 1.132", "P -1.132 -1.132 -3.406", "P 1.132 1.132 -3.406", "P 1.132 -1.132 3.406", "P -3.406 -1.132 -1.132", "P 1.132 3.406 -1.132"]}, "lattice_strain": {"method": "r²SCAN in VASP 6.6.1 (our patched build): the doped cell's stress, less the undoped cell's and corrected for the plane waves' cutoff and the forces left on its atoms, over the host's stiffness. This is the strain that would free the cell, to first order, averaged over the dopant's orientations. It includes the free carriers' own effect. The bands below are at the undoped lattice, and the gap's further change is the undoped host's under this strain, in r²SCAN.", "known_error": "Against measured lattices, for 17 dopants in Si, Ge, diamond, GaAs, GaSb and two oxides, the median error in the strain over the dopants' density was 0.25 Å³, or 9%, with every sign right, which passed our check. In those oxides, Nb's in SrTiO₃ was 1% too large, and Sn's in In₂O₃ 37% too small. It has no layered host.", "mean_linear_strain_percent": 0.462, "linear_strain_over_the_dopants'_density_ang3": 6.9, "gap's_further_change_eV": 0.019}, "bands": {"method": "Each method is a self-consistent run in VASP 6.6.1 (our patched build) on the structure above, with a Gaussian smearing of 0.08 eV and no spin–orbit coupling. Our own script unfolds its orbitals by projecting them on the host's Bloch states. A doped cell's band edge is where most of the weight of the host's edge state has gone, so the dopant's own states may lie in the gap beyond it. Where the dopant splits degenerate states, an edge or valley is the mean of those that fold onto one k-point of the cell. Changes are from the same cell with no dopant, and an edge's own shift is against the mean potential at the cores of the host's atoms beyond the dopant's neighbours. A share on an atom is that of the weight within all the atoms' spheres. Carriers count as free where over half of their orbital (or 35%, if that gives a whole number of them) lies on the host's few states nearest the edge, or nearly all on its nearest dozen, and the edge itself holds some. Two filled orbitals that share one such state evenly count as one. The plane waves reach 330 eV, with the PAW files B_GW, Cd_GW and P_GW. Levels are from the doped cell's valence edge, and their ranges are over the k-points that were run. The dopant's own are the states with over a quarter of their weight on it, within the energies that were looked at. For these levels, an edge that isn't well defined is taken as the undoped cell's, aligned by the potential at the cores, or, in a cell with no free carriers or partly filled band, as its lowest empty level, if that is higher.", "known_error": "Which of a dopant's carriers are bound, and its own levels, weren't checked against measurements, and one dopant in a cell can't be a mixture of charge states. Mo on 6.25% of In₂O₃'s In sites has no free electrons here in HSE06, though measured Mo-doped films have 2 to 5×10²⁰ cm⁻³. In our tests on F in ZnO and Al in Si, a cutoff of 620 eV with finer grids moved the meta-GGAs' change of gap, Fermi level and mass by at most 1%. For Al in 54 atoms of Si, a finer k-mesh moved HSE06's by 3%, 1% and under 1%. The array's shape matters. For 147 dopants in two shapes of cell, scaled to one concentration, r²SCAN's change of gap differed by a median of 0.012 eV (28% of it), and for one in ten by over 0.04 eV, or more than its own size.", "HSE06, a screened hybrid": {"k_mesh": "2×2×2, through Γ", "spin": "It was run without spin.", "outcome": "The dopant mixes so strongly with the host's valence band that its holes are neither clearly free nor clearly bound, so they are given no number, Fermi level or mass.", "undoped_gap_eV": 1.963, "conduction_edge": {"shift_eV": 0.033, "weight_kept_percent": 96, "on_the_dopant_percent": 1.1}, "valence_edge": {"note": "It isn't well defined, since the dopant spreads its weight over levels that lie well apart.", "split_between": [{"shift_eV": -0.345, "weight_percent": 51}, {"shift_eV": 0.467, "weight_percent": 46}]}, "impurity_bands_in_the_gap": [{"range_at_its_few_k_points_eV": [0.05, 0.47], "on_the_dopant_percent": 13, "on_its_neighbours_percent": 29, "can_hold_electrons": 4}], "energies_looked_at_eV": [-1.3, 4.9], "notes": ["Its k-mesh is too coarse to give a wide band's mean level or filling, and may part one such band into several entries."]}, "r²SCAN, a meta-GGA": {"k_mesh": "6×6×6, through Γ", "spin": "It was started with a moment, and lost it.", "outcome": "The dopant mixes so strongly with the host's valence band that its holes are neither clearly free nor clearly bound, so they are given no number, Fermi level or mass.", "undoped_gap_eV": 1.411, "conduction_edge": {"shift_eV": 0.034, "weight_kept_percent": 96, "on_the_dopant_percent": 1.1}, "valence_edge": {"note": "It isn't well defined, since the dopant spreads its weight over levels that lie well apart.", "split_between": [{"shift_eV": -0.355, "weight_percent": 48}, {"shift_eV": 0.397, "weight_percent": 49}]}, "impurity_bands_in_the_gap": [{"mean_eV": 0.17, "range_eV": [-0.02, 0.4], "filled_percent": 76, "on_the_dopant_percent": 13, "on_its_neighbours_percent": 28, "can_hold_electrons": 4}], "energies_looked_at_eV": [-1.6, 4.2]}, "TASK, a meta-GGA made for band gaps": {"k_mesh": "6×6×6, through Γ", "spin": "It was started with a moment, and lost it.", "outcome": "The dopant mixes so strongly with the host's valence band that its holes are neither clearly free nor clearly bound, so they are given no number, Fermi level or mass.", "undoped_gap_eV": 1.479, "conduction_edge": {"shift_eV": 0.04, "weight_kept_percent": 96, "on_the_dopant_percent": 1.1}, "valence_edge": {"note": "It isn't well defined, since the dopant spreads its weight over levels that lie well apart.", "split_between": [{"shift_eV": -0.43, "weight_percent": 41}, {"shift_eV": 0.379, "weight_percent": 55}]}, "impurity_bands_in_the_gap": [{"mean_eV": 0.12, "range_eV": [-0.1, 0.38], "filled_percent": 76, "on_the_dopant_percent": 13, "on_its_neighbours_percent": 27, "can_hold_electrons": 4}], "energies_looked_at_eV": [-1.4, 4.4]}, "LAK, a meta-GGA made for gaps and bonding": {"k_mesh": "6×6×6, through Γ", "spin": "It was started with a moment, and lost it.", "outcome": "The dopant mixes so strongly with the host's valence band that its holes are neither clearly free nor clearly bound, so they are given no number, Fermi level or mass.", "undoped_gap_eV": 1.768, "conduction_edge": {"shift_eV": 0.034, "weight_kept_percent": 96, "on_the_dopant_percent": 1.0}, "valence_edge": {"note": "It isn't well defined, since the dopant spreads its weight over levels that lie well apart.", "split_between": [{"shift_eV": -0.339, "weight_percent": 52}, {"shift_eV": 0.452, "weight_percent": 45}]}, "impurity_bands_in_the_gap": [{"mean_eV": 0.24, "range_eV": [0.06, 0.45], "filled_percent": 77, "on_the_dopant_percent": 14, "on_its_neighbours_percent": 30, "can_hold_electrons": 4}], "energies_looked_at_eV": [-1.3, 4.5]}}, "run_times": ["PBEsol relaxation of a doped cell in VASP, 6 runs (64 atoms): 188 to 424 s each on 8 vCPUs (AMD EPYC).", "r²SCAN relaxation of a doped cell in VASP, 2 runs (64 to 128 atoms): 549 to 778 s each on 16 vCPUs (AMD EPYC).", "r²SCAN relaxation of a doped cell in VASP, 2 runs (64 to 128 atoms): 664 to 676 s each on 32 vCPUs (AMD EPYC, Intel Xeon).", "r²SCAN bands of the doped cell in VASP, 2 runs (128 atoms): 1,605 to 2,788 s each on 32 vCPUs (AMD EPYC, Intel Xeon).", "r²SCAN stress of the doped cell in VASP (128 atoms): 6,701 s on 32 vCPUs (Intel Xeon).", "r²SCAN stress of the undoped cell in VASP (128 atoms): 1,721 s on 32 vCPUs (AMD EPYC).", "r²SCAN bands of the undoped cell in VASP (128 atoms): 1,605 s on 32 vCPUs (AMD EPYC).", "TASK bands of the doped cell in VASP (128 atoms): 2,068 s on 32 vCPUs (Intel Xeon).", "TASK bands of the undoped cell in VASP (128 atoms): 1,774 s on 32 vCPUs (Intel Xeon).", "TASK bands of the undoped cell with carriers in a uniform background in VASP (128 atoms): 1,584 s on 32 vCPUs (Intel Xeon).", "LAK bands of the doped cell in VASP (128 atoms): 4,504 s on 32 vCPUs (Intel Xeon).", "LAK bands of the undoped cell in VASP (128 atoms): 2,195 s on 32 vCPUs (AMD EPYC).", "HSE06 bands of the doped cell in VASP (128 atoms): 9,029 s on 32 vCPUs (Intel Xeon).", "HSE06 bands of the undoped cell in VASP (128 atoms): 7,062 s on 32 vCPUs (AMD EPYC).", "HSE06 bands of the undoped cell with carriers in a uniform background in VASP (128 atoms): 5,800 s on 32 vCPUs (AMD EPYC)."]}